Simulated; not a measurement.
{"formula": "SrNiPdAs2", "space_group": "P4/nmm", "property": "electric field gradients and quadrupole couplings", "method": {"name": "r²SCAN", "program": "our DFT code", "known_error": "In our tests on 74 crystals, 83 quadrupole couplings of various elements lay typically 10% from the measured ones, and within 25% four times in five, though small ones can be far off."}, "notes": ["The gradients are for atoms at rest. Vzz is the tensor's principal value of largest size. A coupling is the size of eQVzz/h, for the isotope's tabulated quadrupole moment Q (Stone, IAEA, INDC(NDS)-0833, 2021). A site's number counts its element's sites in the structure's order.", "The gradient at Ni is less sure than the known error says. In our repeats of gradients over 0.3 × 10²¹ V/m² that passed our other checks, our DFT code's and VASP's sizes differed by over a quarter at 17 of 48 sites of Ni and 12 of 44 of Ir, against 4% of all others."], "caution": "Some of these results are doubtful; see the notes after them.", "values": {"sites": {"Sr": {"Vzz_1e21_V_per_m2": 1.13, "asymmetry": 0.0, "isotope": "87Sr", "quadrupole_coupling_size_MHz": 8.36, "highest_NQR_line_MHz": 1.39}, "Ni": {"Vzz_1e21_V_per_m2": -0.91, "asymmetry": 0.0, "isotope": "61Ni", "quadrupole_coupling_size_MHz": 3.56, "highest_NQR_line_MHz": 1.78}, "Pd": {"Vzz_1e21_V_per_m2": null}, "As1": {"Vzz_1e21_V_per_m2": -14.3, "asymmetry": 0.0, "Vzz_axis": "along c", "isotope": "75As", "quadrupole_coupling_size_MHz": 107, "highest_NQR_line_MHz": 53.7}, "As2": {"Vzz_1e21_V_per_m2": 3.17, "asymmetry": 0.0, "Vzz_axis": "along c (towards a neighbouring Pd)", "isotope": "75As", "quadrupole_coupling_size_MHz": 23.8, "highest_NQR_line_MHz": 11.9}}}, "structure": {"origin_choice": 2, "cell": {"a": 4.329, "c": 10.017}, "sites": [["Sr", "2c", 0.25, 0.25, 0.2435], ["Ni", "2a", 0.75, 0.25, 0], ["Pd", "2c", 0.25, 0.25, 0.6326], ["As", "2b", 0.75, 0.25, 0.5], ["As", "2c", 0.25, 0.25, 0.889]], "relaxed_in": "r²SCAN", "starting_structure": "a calculated one from the Open Quantum Materials Database"}, "ground_state": {"method": "r²SCAN", "program": "our DFT code", "energy_above_hull_meV_per_atom": 58, "magnetic_order": "none"}, "notes_on_the_results": {"notes": ["In 10²¹ V/m², Vzz comes out as −2.43 (asymmetry 0.00) at Pd. That isn't given as a value, since it's what is left of large parts that cancel, on which our codes have disagreed.", "By Löwdin's projections, As1's p orbital along the axis of Vzz holds 1.32 electrons, and the two across it 1.08 each on average; As2's p orbital along the axis of Vzz holds 1.26 electrons, and the two across it 1.30 each on average. These counts move charge from anions to cations, so they compare only between sites with like neighbours, and to about 0.03 electron. In our tests such counts followed large changes of a gradient, but not always those of about 10%.", "At Sr and Ni, a coarser mesh of k-points may change the gradient by up to a quarter, or by 0.04 × 10²¹ V/m² where it is small."]}, "run_times": {"this_property": ["Our DFT code, r²SCAN single point with electric field gradients (10 atoms, 2,048 k-points): 55 s on 16 vCPUs (Intel Xeon).", "Our DFT code, r²SCAN single point with electric field gradients (10 atoms, 968 k-points): 57 s on 4 vCPUs (Intel Xeon).", "Our DFT code, r²SCAN single point (10 atoms, 486 k-points): 48 s on 4 vCPUs (Intel Xeon).", "Together these used 22 vCPU-minutes."]}}